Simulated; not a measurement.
{"formula": "Rh(NH3)3Cl3", "space_group": "P2_1/m", "property": "refractive index and optical absorption", "method": {"name": "r²SCAN+rVV10 by independent particles, moved to HSE06's gap, without excitons, local fields, phonons or spin–orbit coupling", "program": "dft", "known_error": "In our tests on three crystals of molecules or rare-gas atoms the refractive index was 6 to 9% too high, partly because their relaxed cells are denser than the measured ones."}, "notes": ["If this gap lies between the filled and the empty d levels of Rh, excitations within that shell can absorb light far below it.", "The onsets rest on HSE06's gap, which is too narrow in such crystals, and leave out excitons, which lower a real edge and so take back much of that error, or reverse it. In our two tests, that gap lay 0.3 and 0.4 eV above the measured edge of absorption.", "Coordinates of k are in the reciprocal axes of the conventional cell.", "The remaining notes are on the crystal's structure and ground state.", "In a crystal of molecules, the gap in r²SCAN+rVV10 was typically 35 to 45% narrower than by G₀W₀ in our tests."], "structure": {"cell": {"a": 5.397, "b": 9.775, "c": 6.46, "beta": 94.13}, "sites": [["Rh", "2e", 0.0099, 0.25, 0.2855], ["N", "2e", 0.1949, 0.25, 0.0195], ["N", "4f", 0.245, 0.0995, 0.4043], ["H", "2e", 0.066, 0.25, 0.8953], ["H", "4f", 0.2155, 0.0111, 0.3217], ["H", "4f", 0.2188, 0.0765, 0.5557], ["H", "4f", 0.305, 0.1658, 0.009], ["H", "4f", 0.4279, 0.1245, 0.396], ["Cl", "2e", 0.7979, 0.25, 0.5971], ["Cl", "4f", 0.2549, 0.5764, 0.8596]], "relaxed_in": "r²SCAN+rVV10", "starting_structure": "a measured one from the Crystallography Open Database"}, "values": {"refractive_index_at_long_wavelengths": 1.81, "electronic_permittivity": 3.29, "refractive_index_at_589_nm": 1.85, "refractive_index_at_589_nm_by_polarisation": {"at 32° from a": 1.82, "at 36° from c": 1.86, "along b": 1.86}, "birefringence_at_long_wavelengths": 0.032, "birefringence_at_589_nm": 0.037, "abbe_number": 32, "onset_of_direct_absorption_at_1_per_μm_eV": 4.49, "onset_above_band_gap_eV": 0.13, "onset_of_direct_absorption_at_10_per_μm_eV": 4.66, "direct_absorption_at_589_nm_per_μm": 0, "efficiency_of_an_ideal_solar_cell_0.5_μm_thick_by_direct_absorption_percent": 0.0}, "measured": ["Measured on Rh(NH3)3Cl3 (phase not stated): refractive index 1.766 (least principal value)."], "ground_state": {"method": "r²SCAN+rVV10", "program": "dft", "energy_above_hull_meV_per_atom": 0, "magnetic_order": "none"}, "notes_on_the_results": {"notes": ["Every transition is moved up by 1.43 eV, which makes the least direct gap 4.38 eV, as in HSE06. That is also its band gap, to within 0.02 eV.", "The transition across r²SCAN+rVV10's least direct gap, at a point near k = (0.5, 0.39, −0.5), is weak: its Kane energy 2|p|²/m is 0.02 eV, as a mean over polarisations. Several states lie at each end, and the Kane energy is summed over those at one end. The first transition at that point whose mean Kane energy is 1 eV or more lies 2.16 eV higher.", "Some polarisation reaches 1 per μm at 4.44 eV, and at 4.54 eV all of them do, a spread of 0.10 eV. The first polarisation lies nearly perpendicular to the ab plane and the last at 12° from a, 81° apart.", "Up to 11 eV, the mean ε₂, smoothed by 0.1 eV, has peaks of 1.1 at 4.8 eV, 1.7 at 6.0 eV, 4.9 at 6.7 eV and 4.3 at 7.6 eV.", "The remaining notes are on the crystal's structure and ground state.", "Its volume ends 5% smaller than in the measured structure from which it began. The calculation leaves out thermal and zero-point expansion."]}, "run_times": {"this_property": ["HSE06 single point with band energies (32 atoms, 45 k-points, bands at 10 k-points): 51 s on 16 vCPUs (Intel Xeon).", "r²SCAN+rVV10 single point with independent-particle optics (32 atoms, 48 k-points, 24-point k-mesh for the optics, 153 bands, k·p interpolation between the k-points): 37 s on 16 vCPUs (Intel Xeon).", "r²SCAN+rVV10 single point with independent-particle optics (32 atoms, 48 k-points, 1 k-point for the optics, 56 empty bands): 14 s on 16 vCPUs (Intel Xeon).", "Together these used 27 vCPU-minutes."]}}